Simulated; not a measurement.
{"formula": "Na3AgS2", "space_group": "Ibam", "property": "electric field gradients and quadrupole couplings", "method": {"name": "r²SCAN", "program": "dft", "known_error": "In our tests on 74 crystals, 83 quadrupole couplings of various elements lay typically 10% from the measured ones, and within 25% four times in five, though small ones can be far off."}, "notes": ["The gradients are for atoms at rest. Vzz is the tensor's principal value of largest size. A coupling is the size of eQVzz/h, for the isotope's tabulated quadrupole moment Q (Stone, IAEA, INDC(NDS)-0833, 2021). A site's number counts its element's sites in the structure's order.", "The remaining notes are on the crystal's structure and ground state.", "r²SCAN puts Cu's and Ag's filled d levels too high, so such a compound's gap is typically 0.6 to 1.1 eV too narrow, and can close."], "caution": "Some of these results are doubtful; see the notes after them.", "structure": {"cell": {"a": 6.4, "b": 12.566, "c": 6.876}, "sites": [["Na", "4a", 0, 0, 0.25], ["Na", "8g", 0, 0.2665, 0.25], ["Ag", "4d", 0.5, 0, 0], ["S", "8j", 0.2302, 0.1313, 0]], "relaxed_in": "r²SCAN", "starting_structure": "a measured one from the Crystallography Open Database"}, "values": {"sites": {"Na1": {"Vzz_1e21_V_per_m2": -0.23, "asymmetry": 0.92, "Vzz_axis": "along c", "isotope": "23Na", "quadrupole_coupling_size_MHz": 0.586, "highest_NQR_line_MHz": 0.332}, "Na2": {"Vzz_1e21_V_per_m2": -0.68, "asymmetry": 0.49, "Vzz_axis": "at 28° to its shortest bond (to S)", "isotope": "23Na", "quadrupole_coupling_size_MHz": 1.7, "highest_NQR_line_MHz": 0.885}, "Ag": {"Vzz_1e21_V_per_m2": -22.0, "asymmetry": 0.18}, "S": {"Vzz_1e21_V_per_m2": 7.03, "asymmetry": 0.01, "isotope": "33S", "quadrupole_coupling_size_MHz": 11.8, "highest_NQR_line_MHz": 5.9}}}, "ground_state": {"method": "r²SCAN", "program": "dft", "energy_above_hull_meV_per_atom": 0, "magnetic_order": "none"}, "notes_on_the_results": {"notes": ["Where the asymmetry is near 1, Vzz's sign and axis say little.", "The remaining notes are on the crystal's structure and ground state.", "Learned potentials relaxed some other structures of this formula and put them higher, and DFT didn't calculate them, so one may still be lower."]}, "run_times": {"this_property": ["r²SCAN single point with electric field gradients (12 atoms, 147 k-points): 10 s on 4 vCPUs (AMD EPYC)."]}}